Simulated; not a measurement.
{"formula": "NaNi(SO4)F·2H2O", "space_group": "P2_1/m", "property": "electronic permittivity and Born charges", "method": {"name": "HSE06 perturbation theory, with the ions held, on the structure from r²SCAN+U (U = 2.4 eV on Ni), in its magnetic order", "program": "dft", "known_error": "In our tests of HSE06 on 15 magnetic insulators, beside four in which it gave no value or didn't finish, the electronic permittivity was typically 6% from the measured one, and no crystal's mean error was much over 10%, except in two compounds of Eu, whose values were 20 and 51% too high, but no tested crystal was molecular or hydrogen-bonded."}, "notes": ["The indices and the reflectance, at normal incidence, hold well below the gap and above the vibrations, and the polarisability is by Clausius and Mossotti's relation. A single permittivity is a mean over directions, and the single index and the reflectance follow from the mean electronic permittivity. The principal indices are listed lowest first, and the birefringence is their spread.", "Tensors have x along a and y in the plane of a and b, and a Born tensor is that of the atom at its site's listed position, with a row for each direction of the field. An element's sites are numbered in the structure's order.", "The structure's stability wasn't tested in HSE06.", "The remaining notes are on the crystal's structure and ground state.", "In our tests on oxides of divalent Mn or Ni, the gap in r²SCAN with a U was mostly too narrow, by up to 1.8 eV.", "r²SCAN+U can choose the wrong magnetic order, or give one to a crystal that really has none."], "structure": {"cell": {"a": 5.662, "b": 7.239, "c": 7.125, "beta": 114.01}, "sites": [["Na", "2e", 0.3818, 0.25, 0.8109], ["Ni", "2a", 0, 0, 0], ["H", "4f", 0.2922, 0.5915, 0.375], ["H", "4f", 0.42, 0.0722, 0.3058], ["S", "2e", 0.8546, 0.25, 0.304], ["O", "2e", 0.1214, 0.25, 0.4551], ["O", "2e", 0.6715, 0.25, 0.4089], ["O", "4f", 0.2062, 0.5827, 0.8296], ["O", "4f", 0.3288, 0.5454, 0.2609], ["F", "2e", 0.1352, 0.25, 0.9867]], "relaxed_in": "r²SCAN+U (U = 2.4 eV on Ni)", "starting_structure": "a calculated one from the Materials Project"}, "values": {"electronic_permittivity": 2.38, "refractive_index": 1.54, "principal_refractive_indices": [1.521, 1.543, 1.564], "birefringence": 0.042, "reflectance_below_the_gap": 0.046, "electronic_polarisability_Å3_per_formula_unit": 10.0, "electronic_permittivity_tensor": [[2.37, 0, -0.06], [0, 2.38, 0], [-0.06, 0, 2.39]], "born_charges_e": [{"site": "Na", "mean": 1.16, "tensor": [[1.16, 0, 0.06], [0, 1.17, 0], [0.05, 0, 1.17]]}, {"site": "Ni", "mean": 2.07, "tensor": [[1.88, -0.12, -0.06], [-0.17, 2.17, 0.29], [-0.17, 0.15, 2.16]]}, {"site": "H1", "mean": 0.59, "tensor": [[0.45, -0.13, -0.22], [-0.1, 0.59, 0.31], [-0.2, 0.36, 0.73]]}, {"site": "H2", "mean": 0.6, "tensor": [[0.77, 0.38, 0.17], [0.27, 0.7, 0.1], [0.12, 0.07, 0.33]]}, {"site": "S", "mean": 3.49, "tensor": [[3.57, 0, -0.54], [0, 3.45, 0], [-0.18, 0, 3.45]]}, {"site": "O1", "mean": -1.31, "tensor": [[-1.5, 0, -0.45], [0, -0.94, 0], [-0.5, 0, -1.47]]}, {"site": "O2", "mean": -1.73, "tensor": [[-2.32, 0, 0.67], [0, -1.32, 0], [0.64, 0, -1.56]]}, {"site": "O3", "mean": -1.46, "tensor": [[-1.15, -0.27, 0.34], [-0.19, -1.77, 0.71], [0.25, 0.64, -1.45]]}, {"site": "O4", "mean": -1.04, "tensor": [[-1.03, 0.2, -0.15], [0.13, -0.97, -0.14], [-0.11, -0.18, -1.11]]}, {"site": "F", "mean": -1.08, "tensor": [[-0.86, 0, 0.03], [0, -1.62, 0], [0.06, 0, -0.76]]}]}, "ground_state": {"method": "r²SCAN+U", "program": "dft", "energy_above_hull_meV_per_atom": 0, "magnetic_order": "antiferromagnetic"}, "run_times": {"this_property": ["HSE06 single point (28 atoms, 12 k-points, spin-polarised): 23 s on 16 vCPUs (AMD EPYC).", "HSE06 DFPT permittivity and Born charges with their ground state (28 atoms, 12 k-points, further k-points of its own for the field's response, spin-polarised): 5.2 min on 16 vCPUs (AMD EPYC).", "Together these used 90 vCPU-minutes."]}}